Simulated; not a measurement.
{"formula": "PdB2O4", "space_group": "I-42d", "property": "point defect", "of": {"defect": "C on O's site", "site": ["O", "16e", 0.0698, 0.6625, 0.248]}, "method": {"name": "r²SCAN supercell at one k-point, searched from several starting structures in PBEsol, corrected for its size, and set against HSE06's band edges", "program": "VASP 6.6.1, with our DFT code for the band edges and the permittivity, and pydefect 0.10.1 for the correction", "known_error": "Twenty-four acceptors' levels were 0.26 eV from measured ones on average, and mostly too deep; formation energies were 0.5 eV off for Schottky and Frenkel pairs, nearly all in halides, and a like calculation of neutral oxygen vacancies was 0.8 eV off."}, "notes": ["O₂ is taken as no richer than at 1000 K and 1 bar, and all else is at 0 K.", "Only the nearest neighbours are listed, so longer bonds may be left out. In such a compound of Pd, HSE06's gap may be too wide as well as too narrow, and the levels' depths err with it. The edges' error also passes into the formation energies of charged states, and of those with a shallow or localised carrier.", "The remaining notes are on the crystal's structure and ground state.", "In our tests on compounds of Rh, Ir, Pd, Pt or Au with oxygen or a halogen, the gap in r²SCAN was typically 30 to 50% narrower than HSE06's, which may itself be too wide."], "values": {"host_band_gap_eV": 2.92, "stable_charges": [0], "further_charges_may_be_stable": true, "transition_levels": [], "formation_energy_with_fermi_level_at_valence_band_top_eV": {"0": 6.18}, "formation_energy_with_fermi_level_in_mid_gap_eV": 6.18, "growth_for_these_energies": {"favours_the_defect": "most", "chemical_potentials_from_elements_at_0_K_eV": {"C": -1.61, "O": -1.24}, "in_equilibrium_with": ["elemental Pd", "solid B₂O₃ from the Materials Project", "solid CO₂ from the Materials Project"]}}, "structure": {"cell": {"a": 11.685, "c": 5.709}, "sites": [["Pd", "4a", 0, 0, 0], ["Pd", "8d", 0.4196, 0.25, 0.125], ["B", "8d", 0.9992, 0.25, 0.125], ["B", "16e", 0.1483, 0.6846, 0.4465], ["O", "8d", 0.2487, 0.25, 0.125], ["O", "8d", 0.5893, 0.25, 0.125], ["O", "16e", 0.0698, 0.6625, 0.248], ["O", "16e", 0.0736, 0.1872, 0.2913]], "relaxed_in": "r²SCAN", "starting_structure": "a measured one from the Crystallography Open Database"}, "ground_state": {"method": "r²SCAN", "program": "our DFT code", "energy_above_hull_meV_per_atom": 0, "magnetic_order": "none"}, "notes_on_the_results": {"notes": ["Charges from 0 to −2 were calculated, in a supercell of 126 atoms whose images lie 11.7 Å apart. There, at one mean-value k-point, away from Γ, VASP relaxed ten defect structures with PBEsol, and then, with r²SCAN, the best at each charge that the defect held. A relaxation stops, often at its first step in the second functional, once it is predicted to gain under 4 meV more in the first or 8 meV in the second, and that gain is counted. One that runs out of steps may have up to 50 meV left. The size correction (after Kumagai and Oba) uses a static permittivity of 6.3 to 6.5 by axis. Of three sites it is on the one that is lowest at a charge of −2, by 0.43 and 0.72 eV in PBEsol. Its other charges were started only there, and on another site its levels may differ. Of the four sites that O has, only three were calculated.", "Aligned by the mean electrostatic potential, HSE06's valence-band top lies 1.04 eV below r²SCAN's, and its conduction-band bottom 0.71 eV above r²SCAN's, whose gap is 1.18 eV with the supercell's settings. Unless it is said below, a deep level stays put while those edges move, so its depth changes by that edge's shift.", "The defect is neutral at every Fermi level, with no level in the gap.", "At a charge of 0, it has 2 B at 1.60 Å and 1 Pd at 1.85 Å, where O had 2 B at 1.48 Å and 1 Pd at 2.07 Å.", "No run was made at a positive charge, since the search stops where PBEsol shows no level of the defect's own for more holes, so such a state isn't ruled out."]}, "run_times": {"this_property": ["Our DFT code, r²SCAN single point (42 atoms, 24 k-points): 22 s on 4 vCPUs (Intel Xeon).", "Our DFT code, HSE06 single point with band energies (42 atoms, 45 k-points, bands at 2 k-points): 4.4 min on 16 vCPUs (Intel Xeon).", "Our DFT code, r²SCAN single point with band energies (42 atoms, 45 k-points, bands at 4 k-points): 27 s on 4 vCPUs (Intel Xeon).", "Our DFT code, r²SCAN DFPT Γ-point phonons, permittivity and Born charges with their ground state (42 atoms, 81 k-points, further k-points of its own for the field's response): 5.7 min on 16 vCPUs (AMD EPYC).", "pydefect, finite-size charge corrections, 7 runs: 2 to 3 s each on 4 vCPUs, summing to 18 s.", "Its runs, timed or not, include those on the perfect crystal, and any on an element, but not those behind its hull of competing phases."]}}